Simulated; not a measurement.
{"step": "Me-amd* → CH3NC(CH3)NCH2* + H*", "abbreviations": {"Me-amd": "N,N'-dimethylacetamidinate, C4H9N2"}, "face": "CoAl(110)", "about": "Part of a network of reactions for the thermal atomic layer deposition of CoAl on itself. The slab was cut from the crystal at rev-vdW-DF2's lattice (a = 2.839 Å), and is 6.2 Å thick, with its lowest 50% of atoms held and Al and Co outermost. It's the face that NiAl and RhAl have lowest in rev-vdW-DF2, and its surface energy is 5% above that of CoAl's own lowest, (210), at the middle of the film's range of chemical potentials. In rev-vdW-DF2's tests of this slab with Cl, CO and an adatom, a finer k-mesh than the energies' moved an energy of adsorption by up to 0.02 eV (0.8%), a wider cell (where the site was the same) by 0.006 eV (0.3%), and more held layers by 0.04 eV (1.9%), where the percentages are of those energies' mean size. The clean slab has no moment in rev-vdW-DF2, but r²SCAN+rVV10 has a magnetic state that is 41 meV an atom lower, which isn't used.", "method": "Plane-wave PAW DFT in our DFT code. rev-vdW-DF2 made the structures and vibrations, from starts that learned potentials proposed, and r²SCAN+rVV10, optB88-vdW and RPBE are single points on those structures. optB88-vdW is close kin to rev-vdW-DF2, so their agreement shows little, and RPBE has no dispersion, so it binds large fragments too weakly. A star marks what is adsorbed. Each fragment is alone in its cell on a clean face, where a film that grows is crowded and rough. Energies are electronic, with no zero-point energy unless they say so. The slab is Al32Co32, with its lowest 32 atoms held, in a cell of 0.91 nm² by 22.5 Å, with a dipole correction. Its k-mesh is 2×2 shifted for structures and 3×3 shifted for energies, which are extrapolated from a Gaussian smearing of 0.2 eV. Each energy had a search for lower electronic states. rev-vdW-DF2's also tested for a magnet, and the other methods have spin only where it found one. Wavenumbers are with the slab held still, so by the reduced mass the stretch of a bond to one of its atoms is too low, by up to about half where that atom is much the lighter. Reactants and products are each at their lowest found, and apart, from runs that aren't among those timed here. Atoms count as bonded within 1.22 times the sum of their covalent radii plus 0.1 Å, and hollows of different stacking aren't told apart.", "search": "The learned potential PET-MAD began 18 scans and 40 guesses with the bonds half made, and refined the lowest, which it also tried at 24 other places. Another learned potential climbed from 32 copies of the lowest tops. DFT tried 3 of the lowest paths, and a lower one may exist. Moves between sites and conformers are taken to be faster than the step. One calculator jumped between all these structures, which is the likely cause of any warning on its trajectory's energy.", "known_errors": ["Against 15 barriers of small molecules on Ru, Rh, Ir and NiAl, derived from measurements (three are those of functionals that match molecular beams, one of them RPBE), the mean absolute error was 0.41 eV (46% of the mean size) in rev-vdW-DF2, 0.50 (55%) in r²SCAN+rVV10, 0.35 (39%) in optB88-vdW and 0.16 (18%) in RPBE. On average rev-vdW-DF2 put the 7 from the gas 0.56 eV (77%) too low, the 5 splittings on the surface 0.29 eV (31%) too low and the 3 recombinations 0.28 eV (22%) too high. In rev-vdW-DF2, 29 differences between them of over 0.2 eV (0.87 on average) were 58% off, and 86% had the right sign. So rev-vdW-DF2 missed our pass mark (0.2 eV and 25%, with differences under 50% off and 85% right in sign). RPBE met it. Trends between faces are barely tested. No measured case had a halogen, a precursor or a large ligand, or was on Mo or a silicide.", "A random 162 steps were searched again on PET-MAD alone, about three times as hard and from another seed. In rev-vdW-DF2 its top was over 0.1 eV lower (about 14% of a typical barrier) in 24, and that much higher in 11. Only 10 of the lower ones were converged saddles that lead to the products, and those were at most 0.5 eV lower.", "As a test of the program alone, VASP made r²SCAN+rVV10 single points on the same structures for 1099 steps of smaller fragments without spin. Its barriers differed from our DFT code's by a mean 0.004 eV (0.6% of their mean size), and by at most 0.03."], "outcome": "The top is a saddle that was converged on DFT's forces, with a negative curvature along its mode. DFT relaxations from its two sides gave the structures before and after it. Those could stop at 0.05 eV/Å, so either may be a shelf and no true minimum.", "top_above_the_reactants_eV": {"rev-vdW-DF2": 0.37, "r²SCAN+rVV10": 0.33, "optB88-vdW": 0.48, "RPBE": 0.78, "range": "0.45 eV, 92% of their mean size (0.15 eV without RPBE)"}, "reaction_energy_eV": {"rev-vdW-DF2": -0.44, "r²SCAN+rVV10": -0.49, "optB88-vdW": -0.35, "RPBE": 0.06, "range": "0.55 eV, 164% of their mean size (0.14 eV without RPBE)", "signs": "differ, but only by RPBE's"}, "rates": {"about": "By transition-state theory, at kT/h over the highest in free energy of the top and the two sides, with no tunnelling, diffusion or count of equivalent paths. Where two fragments meet, a constant is per site, and is to be multiplied by both coverages. The adsorbate's atoms vibrate harmonically on a rigid slab, with imaginary modes and those under 50 cm⁻¹ raised to that, which understates the entropy of what is loosely bound.", "°C": [200, 300, 400], "forward": {"rev-vdW-DF2_zero_point_change_to_the_top_eV": -0.15, "rev-vdW-DF2_prefactor_over_the_top_at_300_°C_per_s": "2.5e+11", "log10_rate_constant_per_s": {"rev-vdW-DF2": [9.1, 9.5, 9.8], "r²SCAN+rVV10": [9.5, 9.9, 10.1], "optB88-vdW": [7.9, 8.6, 9.0], "RPBE": [4.7, 5.9, 6.8], "range": [4.8, 4.0, 3.3], "range_without_RPBE": [1.6, 1.3, 1.1]}}, "backward": {"rev-vdW-DF2_zero_point_change_to_the_top_eV": 0.02, "rev-vdW-DF2_prefactor_over_the_top_at_300_°C_per_s": "6.2e+12", "log10_rate_constant_per_s": {"rev-vdW-DF2": [3.9, 5.4, 6.6], "r²SCAN+rVV10": [3.8, 5.4, 6.5], "optB88-vdW": [3.8, 5.4, 6.5], "RPBE": [4.9, 6.3, 7.3], "range": [1.1, 0.9, 0.8], "range_without_RPBE": [0.1, 0.0, 0.1]}}}, "in_rev-vdW-DF2": {"apart": {"Me-amd*": "N to 1 Co (×2)", "CH3NC(CH3)NCH2*": "C to 1 Co (×2); N to 1 Al and 1 Co (×2)", "H*": "H to 2 Co"}, "along_the_path": {"before": {"eV_against_the_top_on_the_structures_mesh": -0.34, "parting_C12–H14_Å": 1.1, "bonded": "N to 1 Al and 1 Co (×2); C to 1 Co"}, "top": {"eV_against_the_top_on_the_structures_mesh": 0.0, "parting_C12–H14_Å": 1.47, "bonded": "N to 1 Al and 1 Co (×2); C to 1 Co (×2); H to 1 Co"}, "after": {"eV_against_the_top_on_the_structures_mesh": -0.74, "parting_C12–H14_Å": 2.52, "bonded": "N to 1 Al and 1 Co (×2); C to 1 Co (×2); H to 1 Al and 2 Co"}}, "at_the_top": {"bonds_to_the_slab_Å": {"N5–Al(s)": [1.94], "N5–Co(s)": [2.08], "C6–Co(s)": [1.99], "N11–Co(s)": [2.0], "N11–Al(s)": [2.0], "C12–Co(s)": [2.15], "H14–Co(s)": [1.51]}, "own_bonds_Å": {"C1–N5": 1.48, "N5–C6": 1.44, "C6–C7": 1.51, "C6–N11": 1.41, "N11–C12": 1.46}, "bader_charge_e": -1.4, "bader_charges_e": {"C1": 0.3, "N5": -1.26, "C6": 0.57, "C7": 0.02, "N11": -1.24, "C12": 0.17}, "work_function_eV": {"clean": 5.0, "with_it": 3.83}, "d_band_centre_of_the_bonded_atoms_when_clean_eV": -0.72, "moment_of_the_cell_μB": 0.65, "largest_move_of_a_slab_atom_Å": 0.24, "wavenumbers_cm-1": "743i 125 147 163 213 249 262 281 295 318 343 369 410 498 515 585 602 742 832 895 990 1006 1024 1090 1109 1155 1182 1210 1257 1351 1390 1413 1420 1425 1437 1452 1946 2902 2918 2948 2970 2988 2996 2999 3025", "structure_Å": "C1 0.00 0.00 2.69; H2 -0.39 0.92 3.16; H3 -0.03 -0.83 3.43; H4 1.05 0.17 2.42; N5 -0.75 -0.37 1.48; C6 -2.07 -0.88 1.72; C7 -2.85 -0.25 2.85; H8 -2.67 0.84 2.85; H9 -2.54 -0.65 3.83; H10 -3.94 -0.38 2.75; N11 -2.27 -2.25 1.43; C12 -3.43 -2.99 1.92; H13 -4.00 -2.41 2.66; H14 -4.72 -3.36 1.33; H15 -3.09 -3.92 2.40; Al(s) 0.12 -1.25 -0.01; Co(s) -0.96 1.03 -0.05; Co(s) -2.69 -1.10 -0.15; Al(s) -1.53 -3.47 0.02; Co(s) -4.14 -3.43 -0.06"}}, "doubts": ["Some of these results are doubtful; see the notes after them."], "notes_on_the_results": {"doubts": ["The top has a moment, but r²SCAN+rVV10 would make the whole slab a magnet. So that method ran without spin, and its energy includes rev-vdW-DF2's change with spin, of -0.00 eV.", "The top had the program's warning on its electronic state: unconfirmed state."]}, "run_times": ["a search for a fragment's poses with the learned potential PET-MAD (79 atoms): 646 s on 16 vCPUs (AMD EPYC).", "a search for a step's saddles with the learned potential PET-MAD (79 atoms): 783 s on 16 vCPUs (AMD EPYC).", "rev-vdW-DF2 search for a saddle and its ends in our DFT code, with the learned potential PET-MAD choosing the steps (79 atoms): 560 s on 16 vCPUs (AMD EPYC).", "rev-vdW-DF2 relaxation of a slab in our DFT code (64 atoms): 17 s on 16 vCPUs (AMD EPYC).", "rev-vdW-DF2 single point on a slab in our DFT code, with a search for lower electronic states, 4 runs (64 to 79 atoms): 11 to 1,192 s each on 16 vCPUs (AMD EPYC, Intel Xeon).", "r²SCAN+rVV10 single point on a slab in our DFT code, with a search for lower electronic states, 2 runs (64 to 79 atoms): 62 to 240 s each on 16 vCPUs (AMD EPYC, Intel Xeon).", "optB88-vdW single point on a slab in our DFT code, with a search for lower electronic states, 2 runs (64 to 79 atoms): 23 to 723 s each on 16 vCPUs (AMD EPYC).", "RPBE single point on a slab in our DFT code, with a search for lower electronic states, 2 runs (64 to 79 atoms): 15 to 448 s each on 16 vCPUs (AMD EPYC).", "searches for saddles and their ends with a learned potential, and not DFT (79 atoms): 6 s on one shared H100.", "rev-vdW-DF2 force constants of an adsorbate by finite differences in our DFT code, 3 runs (79 atoms): 473 to 698 s each on 16 vCPUs (Intel Xeon)."]}